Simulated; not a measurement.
{"material": "amorphous Hf₀.₇Ta₀.₃O₂.₁₅ on monolayer MoS₂", "family": "amorphous insulators on monolayer channels", "design": {"channel": "MoS2", "host": "Hf", "guest": "Ta", "share": 0.3, "nitrogen": 0}, "what": "one periodic stack of amorphous Hf₀.₇Ta₀.₃O₂.₁₅ and monolayer MoS₂, with two interfaces", "formula": "Hf24Mo12Ta10H8O77S24", "method": "A stack is periodic, with one perfect trigonal prismatic sheet of 12 formula units between the two faces of a film of the insulator. The film was melted and quenched alone by the learned potential PET-MAD, with every mass set to 25 u, and four hydrogens on each face, which extra anions balance (two H₂O in an oxide). Restraints kept it within 21 Å, the anions apart, and each hydrogen on an anion near its face. That potential, with D3's dispersion, laid the sheet on the film and set the stack's height. Then r²SCAN+rVV10 relaxed its atoms for up to about eight steps at Γ, and r²SCAN at one other k-point lined up the sheet and the film's middle by the potentials at their atoms. The insulator's edges are medians over 6 cells of the glass alone, which PET-MAD quenched and r²SCAN relaxed. They are from PBE0 with 1/ε∞ of exact exchange, in one snapshot of PET-MAD's zero-point and 300 K vibrations. The sheet is cut from the 2H crystal, as r²SCAN+rVV10 relaxes that. Its edges are the free sheet's in HSE06, each moved as spin–orbit coupling moves r²SCAN's. The code is our DFT code, but for the crystal, the spin–orbit shifts and the glass's ε∞, which are VASP's.", "check_against_measurements": {"summary": "This method failed its check, against 20 barriers for holes by photoemission on MoS₂ and WS₂ of one or more layers. A change of insulator was 1.31 eV off (root mean square), where 0.5 was allowed and predicting no change gives 1.28. The values were 1.0 eV off, and the worst, one each of TiO₂ and ZnO, 2.5 eV. Three changes of channel on silica were 0.95 eV off, against 0.57. Six conduction edges by internal photoemission were from 0.4 eV too low to 1.4 eV too high. These figures are from before hydrogen was tethered to the anions in the melt. The channel's gap, which the barrier for electrons subtracts, is unchecked, as are the density, the permittivity and the bonds.", "properties": {}}, "caveats": ["The barriers rest on the dipoles of the film's faces, which the potential and the assumed amount of hydrogen set, and the standard errors leave that out. The potential feels no long-range field, and nothing keeps a film unpolarised. So a stack's barriers are for the film's middle, between faces whose own can differ by 2 eV. An insulator that is grown on a sheet may meet it quite differently, and its screening of the sheet's gap isn't included.", "A stack has a gap if r²SCAN gives it over 0.3 eV at its one k-point. The others are averaged in, and the mean is unsound if they are the majority.", "By our own rule, a cell is partly crystallised if its cations' strongest Bragg peak is over half a perfect crystal's. Glassy ones have 0.15 to 0.4 of it, and some lie between.", "The hybrid's gaps of these glasses can miss those of real films by about 2 eV either way. Silica's is 9.9 eV against a measured 8.9 (Afanas'ev and Stesmans, 2000).", "The quick quench leaves defects in some films, such as molecules of water, or silicon with under four anions."], "against_photoemission": "This very pair wasn't compared. In the check's HfO₂ on multilayer MoS₂, the barrier for holes is 0.19 eV above the median of 2 series of measurements (whose values span 0.2 eV). This design may miss by another amount.", "this_stack": {"electron_barrier_ev": 2.359, "hole_barrier_ev": 1.321, "r2scan_gap_at_one_k_point_ev": 2.148}, "mean_of_all_stacks": {"electron_barrier_ev": 1.835, "hole_barrier_ev": 1.841, "percent_with_a_gap": 100.0}, "partly_crystallised": false, "strongest_bragg_peak_of_the_cations": 0.236, "closest_pair_across_without_hydrogen": {"atoms": "S–O", "angstrom": 3.11}, "hydrogens_on_no_anion": 0, "oxygens_with_two_or_more_hydrogens": 1, "quench_ps": 14.1, "structure_from_learned_potential": {"lattice_angstrom": [[11.0, 0.0, 0.0], [-5.5, 9.526, 0.0], [0.0, 0.0, 26.038]], "sites_fractional": [["Mo", 0.1855, 0.6845, 0.0627], ["S", 0.8525, 0.3536, 0.0014], ["S", 0.8506, 0.3502, 0.1206], ["Mo", 0.3514, 0.0183, 0.0617], ["S", 0.0199, 0.6866, 0.0041], ["S", 0.0175, 0.6846, 0.1223], ["Mo", 0.1847, 0.185, 0.0614], ["S", 0.8517, 0.8499, 0.002], ["S", 0.8496, 0.852, 0.1214], ["Mo", 0.3511, 0.5176, 0.0613], ["S", 0.019, 0.1854, 0.0014], ["S", 0.0177, 0.1851, 0.1206], ["Mo", 0.5181, 0.8509, 0.061], ["S", 0.185, 0.5192, 0.002], ["S", 0.1845, 0.5164, 0.1214], ["Mo", 0.5173, 0.3511, 0.0612], ["S", 0.1841, 0.0174, 0.0024], ["S", 0.1857, 0.0201, 0.1216], ["Mo", 0.6838, 0.6839, 0.0615], ["S", 0.3509, 0.3513, 0.0016], ["S", 0.3511, 0.3515, 0.121], ["Mo", 0.8519, 0.0183, 0.0607], ["S", 0.5179, 0.6837, 0.0016], ["S", 0.5176, 0.6847, 0.121], ["Mo", 0.6841, 0.1853, 0.0602], ["S", 0.3502, 0.8508, 0.0023], ["S", 0.3533, 0.8529, 0.1215], ["Mo", 0.8506, 0.518, 0.062], ["S", 0.516, 0.1843, 0.0013], ["S", 0.5187, 0.1854, 0.1206], ["Mo", 0.0181, 0.8523, 0.0626], ["S", 0.6847, 0.5182, 0.002], ["S", 0.6829, 0.5175, 0.1213], ["Mo", 0.0183, 0.3515, 0.0611], ["S", 0.6845, 0.0176, 0.0008], ["S", 0.6858, 0.0204, 0.1194], ["O", 0.4874, 0.9811, 0.407], ["Hf", 0.8248, 0.8604, 0.7878], ["Ta", 0.8904, 0.8388, 0.5904], ["O", 0.9221, 0.9786, 0.5422], ["O", 0.3602, 0.6409, 0.4139], ["O", 0.6336, 0.7113, 0.804], ["O", 0.4968, 0.8627, 0.4967], ["O", 0.3536, 0.4551, 0.7011], ["O", 0.2027, 0.1509, 0.5236], ["O", 0.5035, 0.9783, 0.8086], ["O", 0.8512, 0.2252, 0.3008], ["Hf", 0.8157, 0.7431, 0.4482], ["O", 0.0961, 0.3951, 0.7262], ["Hf", 0.0227, 0.1887, 0.5576], ["O", 0.616, 0.5483, 0.7129], ["O", 0.6939, 0.199, 0.4805], ["O", 0.1272, 0.0753, 0.4038], ["Hf", 0.6958, 0.0052, 0.2953], ["Ta", 0.1544, 0.7129, 0.6385], ["O", 0.1621, 0.1903, 0.6994], ["O", 0.5474, 0.0668, 0.3028], ["O", 0.9975, 0.0721, 0.7718], ["O", 0.2158, 0.3154, 0.5889], ["Hf", 0.1888, 0.4089, 0.654], ["O", 0.2628, 0.9335, 0.632], ["Hf", 0.1964, 0.0278, 0.4691], ["O", 0.8587, 0.6731, 0.7839], ["O", 0.2465, 0.9777, 0.7355], ["O", 0.9513, 0.6209, 0.8979], ["O", 0.1642, 0.3741, 0.382], ["O", 0.8671, 0.516, 0.5171], ["O", 0.4093, 0.1919, 0.6591], ["O", 0.7525, 0.9952, 0.8261], ["O", 0.1892, 0.8158, 0.8186], ["O", 0.1207, 0.9438, 0.2894], ["O", 0.0636, 0.5007, 0.6363], ["O", 0.7404, 0.394, 0.6059], ["O", 0.2645, 0.7382, 0.6941], ["Hf", 0.5257, 0.578, 0.6481], ["O", 0.0946, 0.5532, 0.4726], ["O", 0.3565, 0.5333, 0.5148], ["O", 0.0106, 0.7128, 0.6728], ["O", 0.8965, 0.8035, 0.3774], ["O", 0.739, 0.9535, 0.7314], ["O", 0.0471, 0.9845, 0.6369], ["O", 0.5934, 0.8537, 0.3432], ["O", 0.4633, 0.1274, 0.5496], ["O", 0.111, 0.193, 0.3197], ["Hf", 0.338, 0.8497, 0.7624], ["O", 0.8809, 0.8385, 0.7156], ["O", 0.4046, 0.1463, 0.4402], ["O", 0.3419, 0.5754, 0.6182], ["Hf", 0.821, 0.6214, 0.707], ["Hf", 0.5312, 0.8179, 0.4151], ["O", 0.5893, 0.7472, 0.5966], ["O", 0.7778, 0.6968, 0.5319], ["O", 0.6219, 0.2877, 0.3775], ["Hf", 0.4786, 0.0796, 0.6188], ["O", 0.9875, 0.2185, 0.6372], ["O", 0.0207, 0.8316, 0.4717], ["Hf", 0.1457, 0.2774, 0.7713], ["O", 0.5294, 0.7283, 0.6968], ["Ta", 0.2282, 0.0564, 0.6771], ["Hf", 0.9378, 0.0495, 0.6917], ["O", 0.8511, 0.9445, 0.2773], ["Ta", 0.7083, 0.5058, 0.5604], ["Hf", 0.42, 0.722, 0.5584], ["O", 0.2673, 0.8977, 0.4896], ["Ta", 0.9603, 0.2493, 0.3573], ["O", 0.7558, 0.6458, 0.6257], ["O", 0.8976, 0.2817, 0.5614], ["O", 0.4626, 0.8872, 0.6069], ["O", 0.6293, 0.9294, 0.2268], ["O", 0.3239, 0.1241, 0.3368], ["O", 0.8645, 0.057, 0.3704], ["O", 0.4435, 0.3927, 0.3603], ["Hf", 0.223, 0.4784, 0.4523], ["O", 0.5236, 0.9851, 0.7129], ["Hf", 0.8909, 0.3497, 0.4893], ["O", 0.218, 0.7008, 0.5655], ["Ta", 0.9225, 0.3672, 0.7653], ["Hf", 0.4977, 0.0469, 0.4866], ["O", 0.9066, 0.3245, 0.4089], ["O", 0.0129, 0.3041, 0.8137], ["O", 0.74, 0.2486, 0.795], ["Hf", 0.5447, 0.3802, 0.4249], ["O", 0.8506, 0.4439, 0.7082], ["Hf", 0.4678, 0.603, 0.7615], ["O", 0.8048, 0.9362, 0.6337], ["Hf", 0.9778, 0.9715, 0.3398], ["Hf", 0.6152, 0.9036, 0.6558], ["O", 0.8394, 0.2019, 0.7146], ["Ta", 0.6661, 0.0613, 0.7696], ["Hf", 0.8539, 0.313, 0.6411], ["O", 0.0227, 0.7738, 0.5762], ["O", 0.512, 0.4436, 0.5901], ["O", 0.5659, 0.4016, 0.5052], ["O", 0.6867, 0.8112, 0.4468], ["Ta", 0.4828, 0.1134, 0.3598], ["Ta", 0.003, 0.6994, 0.8312], ["O", 0.3303, 0.3444, 0.4474], ["O", 0.9961, 0.5421, 0.8008], ["O", 0.952, 0.8564, 0.8502], ["Hf", 0.364, 0.3554, 0.5323], ["O", 0.3562, 0.6858, 0.7826], ["O", 0.0564, 0.2945, 0.49], ["O", 0.6776, 0.1226, 0.6323], ["O", 0.7182, 0.5523, 0.4249], ["O", 0.3403, 0.4037, 0.8063], ["Hf", 0.0896, 0.7126, 0.5118], ["Ta", 0.257, 0.2602, 0.3712], ["H", 0.1197, 0.8579, 0.2819], ["H", 0.5455, 0.9205, 0.2119], ["H", 0.8494, 0.9124, 0.2428], ["H", 0.2187, 0.0189, 0.3042], ["H", 0.3494, 0.4169, 0.8429], ["H", 0.6828, 0.9491, 0.8525], ["H", 0.9528, 0.5408, 0.9116], ["H", 0.0011, 0.93, 0.8748]]}, "structure_after_r2scan": {"lattice_angstrom": [[11.0, 0.0, 0.0], [-5.5, 9.526, 0.0], [0.0, 0.0, 26.038]], "sites_fractional": [["Mo", 0.2767, 0.7723, 0.0617], ["S", 0.9436, 0.4392, 0.0018], ["S", 0.9433, 0.4389, 0.1213], ["Mo", 0.4435, 0.1061, 0.0616], ["S", 0.1107, 0.7732, 0.0019], ["S", 0.11, 0.7725, 0.1217], ["Mo", 0.2767, 0.2724, 0.0615], ["S", 0.9436, 0.939, 0.0015], ["S", 0.9431, 0.9393, 0.1215], ["Mo", 0.4435, 0.6058, 0.0613], ["S", 0.1103, 0.2725, 0.0015], ["S", 0.11, 0.2725, 0.1215], ["Mo", 0.6106, 0.9391, 0.0615], ["S", 0.2767, 0.6061, 0.0015], ["S", 0.277, 0.6056, 0.1215], ["Mo", 0.61, 0.439, 0.0617], ["S", 0.2768, 0.1057, 0.0016], ["S", 0.277, 0.1061, 0.1216], ["Mo", 0.7764, 0.7722, 0.0615], ["S", 0.4435, 0.4389, 0.0015], ["S", 0.4433, 0.4393, 0.1215], ["Mo", 0.9433, 0.1061, 0.0614], ["S", 0.6103, 0.7725, 0.0013], ["S", 0.61, 0.7719, 0.1213], ["Mo", 0.7764, 0.272, 0.0614], ["S", 0.4434, 0.9391, 0.0017], ["S", 0.4436, 0.9392, 0.1214], ["Mo", 0.9434, 0.6063, 0.0616], ["S", 0.6098, 0.2725, 0.0015], ["S", 0.6103, 0.2723, 0.1216], ["Mo", 0.1104, 0.9393, 0.0617], ["S", 0.776, 0.6056, 0.0018], ["S", 0.7767, 0.6059, 0.1217], ["Mo", 0.1105, 0.4392, 0.0615], ["S", 0.7766, 0.1056, 0.0014], ["S", 0.777, 0.1061, 0.1214], ["O", 0.4642, 0.957, 0.4072], ["Hf", 0.7965, 0.8317, 0.7867], ["Ta", 0.8627, 0.8107, 0.5912], ["O", 0.8939, 0.9468, 0.541], ["O", 0.3469, 0.6143, 0.4156], ["O", 0.6048, 0.6825, 0.8031], ["O", 0.4664, 0.8326, 0.4966], ["O", 0.3222, 0.4245, 0.701], ["O", 0.174, 0.1211, 0.5232], ["O", 0.4723, 0.9469, 0.8074], ["O", 0.8353, 0.2109, 0.2981], ["Hf", 0.7861, 0.7385, 0.4524], ["O", 0.0645, 0.3646, 0.7259], ["Hf", 0.9951, 0.1588, 0.5566], ["O", 0.5858, 0.5187, 0.7124], ["O", 0.668, 0.1682, 0.4813], ["O", 0.0972, 0.0471, 0.4037], ["Hf", 0.6759, 0.9894, 0.2955], ["Ta", 0.1229, 0.6832, 0.637], ["O", 0.1326, 0.1606, 0.6989], ["O", 0.5347, 0.0565, 0.3064], ["O", 0.9668, 0.044, 0.7706], ["O", 0.1871, 0.287, 0.5884], ["Hf", 0.1589, 0.3803, 0.6533], ["O", 0.2323, 0.9045, 0.631], ["Hf", 0.1694, 0.9993, 0.4684], ["O", 0.833, 0.6481, 0.783], ["O", 0.2187, 0.9486, 0.7349], ["O", 0.9387, 0.6168, 0.9027], ["O", 0.1396, 0.3498, 0.3816], ["O", 0.8358, 0.4874, 0.5137], ["O", 0.3815, 0.163, 0.6591], ["O", 0.7217, 0.9648, 0.8248], ["O", 0.1567, 0.7799, 0.8161], ["O", 0.091, 0.9051, 0.2957], ["O", 0.0334, 0.4709, 0.6359], ["O", 0.7161, 0.3684, 0.6048], ["O", 0.2341, 0.7095, 0.6924], ["Hf", 0.4951, 0.5476, 0.6477], ["O", 0.0695, 0.5278, 0.4712], ["O", 0.328, 0.5026, 0.5153], ["O", 0.9799, 0.6836, 0.6722], ["O", 0.8663, 0.7784, 0.3802], ["O", 0.7085, 0.923, 0.7301], ["O", 0.0184, 0.9557, 0.6359], ["O", 0.5663, 0.8322, 0.3412], ["O", 0.4355, 0.0991, 0.5501], ["O", 0.0819, 0.165, 0.3194], ["Hf", 0.3087, 0.819, 0.7611], ["O", 0.8488, 0.8086, 0.7141], ["O", 0.377, 0.1182, 0.44], ["O", 0.3118, 0.5461, 0.618], ["Hf", 0.7916, 0.5927, 0.7066], ["Hf", 0.5122, 0.799, 0.4139], ["O", 0.5583, 0.7177, 0.5963], ["O", 0.7465, 0.6689, 0.532], ["O", 0.5998, 0.2754, 0.3811], ["Hf", 0.4493, 0.0492, 0.6192], ["O", 0.9587, 0.1892, 0.6363], ["O", 0.9925, 0.8055, 0.4717], ["Hf", 0.1172, 0.249, 0.7708], ["O", 0.4995, 0.6979, 0.6964], ["Ta", 0.2002, 0.0276, 0.6767], ["Hf", 0.9084, 0.0225, 0.691], ["O", 0.8235, 0.9162, 0.2773], ["Ta", 0.6795, 0.4771, 0.5593], ["Hf", 0.3889, 0.6926, 0.5579], ["O", 0.2393, 0.8693, 0.4894], ["Ta", 0.9378, 0.2281, 0.3556], ["O", 0.7266, 0.6173, 0.6252], ["O", 0.8713, 0.2538, 0.5609], ["O", 0.4309, 0.8564, 0.6069], ["O", 0.6184, 0.9301, 0.2245], ["O", 0.2995, 0.0953, 0.3382], ["O", 0.8335, 0.0346, 0.367], ["O", 0.4116, 0.3636, 0.3577], ["Hf", 0.1987, 0.4545, 0.452], ["O", 0.4934, 0.9555, 0.7114], ["Hf", 0.8638, 0.321, 0.4889], ["O", 0.1872, 0.6704, 0.5645], ["Ta", 0.8925, 0.338, 0.7657], ["Hf", 0.4702, 0.0182, 0.4873], ["O", 0.881, 0.2981, 0.4083], ["O", 0.9845, 0.2744, 0.8133], ["O", 0.7086, 0.2169, 0.7936], ["Hf", 0.5141, 0.3646, 0.425], ["O", 0.824, 0.4163, 0.7087], ["Hf", 0.439, 0.5726, 0.761], ["O", 0.7759, 0.9072, 0.6326], ["Hf", 0.9463, 0.9425, 0.3411], ["Hf", 0.5849, 0.8719, 0.6548], ["O", 0.8097, 0.1708, 0.7144], ["Ta", 0.6357, 0.0304, 0.7683], ["Hf", 0.8249, 0.2828, 0.6404], ["O", 0.9913, 0.7393, 0.5761], ["O", 0.4844, 0.4154, 0.5892], ["O", 0.5383, 0.3694, 0.5048], ["O", 0.6879, 0.8393, 0.447], ["Ta", 0.463, 0.0974, 0.3631], ["Ta", 0.9728, 0.6711, 0.8324], ["O", 0.3019, 0.3149, 0.4466], ["O", 0.9519, 0.5028, 0.8067], ["O", 0.9226, 0.8299, 0.8497], ["Hf", 0.3352, 0.3252, 0.5325], ["O", 0.3254, 0.6545, 0.781], ["O", 0.0317, 0.2675, 0.4897], ["O", 0.649, 0.0922, 0.6316], ["O", 0.6465, 0.5576, 0.4268], ["O", 0.3115, 0.3735, 0.8059], ["Hf", 0.0607, 0.685, 0.5105], ["Ta", 0.2282, 0.232, 0.3706], ["H", 0.0858, 0.8151, 0.2963], ["H", 0.5376, 0.9249, 0.2082], ["H", 0.8151, 0.8783, 0.2434], ["H", 0.1898, 0.9821, 0.3091], ["H", 0.3302, 0.3797, 0.8422], ["H", 0.6537, 0.92, 0.8518], ["H", 0.9505, 0.5444, 0.9188], ["H", 0.9649, 0.8988, 0.8765]]}, "definitions": "The barrier for holes is the channel's valence edge less the insulator's, and that for electrons is the insulator's conduction edge less the channel's. By our own rule, the glass's valence edge passes over one filled level for every 20 anions, which in oxides usually puts it 0.2 to 0.7 eV under the highest, and with nitrogen can put it further. Its conduction edge passes over up to as many empty levels that are spread over fewer than ten atoms.", "run_times": ["r²SCAN and HSE06 on the channel in our DFT code, 2 runs (3 to 12 atoms): 8 to 30 s each on 16 vCPUs (AMD EPYC, Intel Xeon).", "melt, quench and vibrations of the glass with PET-MAD, 6 runs (104 atoms): 1,465 to 3,469 s each on 4 vCPUs (AMD EPYC, Intel Xeon).", "r²SCAN relaxation of the glass in our DFT code, 6 runs (104 atoms): 164 to 480 s each on 16 vCPUs (AMD EPYC).", "levels of the glass in our DFT code, once with HSE06 and twice with dielectric-dependent PBE0, 6 runs (104 atoms): 425 to 805 s each on 16 vCPUs (AMD EPYC, Intel Xeon).", "melt and quench of the film with PET-MAD, 16 runs (119 atoms): 692 to 2,290 s each on 4 vCPUs (AMD EPYC, Intel Xeon).", "relaxation of the sheet on the film with PET-MAD and D3, 16 runs (155 atoms): 461 to 688 s each on 4 vCPUs (AMD EPYC).", "r²SCAN+rVV10 relaxation of the stack in our DFT code, 16 runs (155 atoms): 71 to 231 s each on 16 vCPUs (AMD EPYC, Intel Xeon)."]}